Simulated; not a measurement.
{"film": "amorphous In–Ga–Zn oxide (In:Ga:Zn = 1:2:1)", "defect": "an oxygen vacancy", "method": "Plane-wave PAW DFT in VASP 6.6.1, with the potentials In_d, Ga_d_GW, Zn, O and H, at 450 eV, in a periodic amorphous cell of about 72 metal atoms, made self-consistent at the one k-point (¼, ¼, ¼). Each run begins with a rough one in PBEsol, which in a charged cell gives a BRMIX warning, as it starts from neutral atoms. Every run is a single point at a structure that r²SCAN relaxed in our DFT code, in a cell that a learned potential had quenched. A defect's structure is a minimum from a search about one site. It needn't be the lowest there, nor its charge the stable one. The cell has one defect for about 100 O, and a uniform background cancels any charge. Its O are matched to the perfect film's by the least movement, which also names any vacant site, and a distance from the defect is from the nearest of that site and its H. r²SCAN and LAK are meta-GGAs, and HSE06 is a screened hybrid. A shift is a core electron's binding energy, as XPS sees it, less its element's mean in the perfect cell. An initial-state shift has no hole, and is that of the depth of r²SCAN's 1s level, for the metals too. A shift with the hole comes from the cost in total energy of taking an electron from one atom's O 1s, In 3d, Ga 2p or Zn 2p shell and out of the cell, while the valence electrons relax, without spin, and the atoms and the other core electrons are held. That cost less the 1s level's depth is set against its mean over eight O, or two atoms of that metal, drawn at random from the perfect cell, and the difference is added to the initial-state shift. A defect's cell is aligned with the perfect one on the levels of the half of the atoms that lie furthest from the defect. The atoms described are any hydroxyl's O, the nearest metal to any H on metal and, where electrons are trapped, the nearby metal or pair of metals whose spheres gain most s electrons in r²SCAN. Beside an H, those must also match the metals that hold the electrons in our DFT code. If that leaves no O or no metal, the most changed one is added, which is that within 4 Å whose 1s level the defect moves most, up or down. In, Ga and Zn count as bonded to O within 2.65, 2.35 and 2.5 Å, and to H within 2.45, 2.2 and 2.25, and H to O within 1.3.", "film's_making": "The film is modelled by 8 cubic, periodic and stoichiometric cells of 171 atoms, with no surface and no hydrogen of their own. A learned potential cooled each from a melt, at 10 K/ps from 1,900 to 700 K, at no pressure. r²SCAN relaxed the cells to zero pressure, though a cube keeps a shear stress of about 1 GPa, and aged them: it put a vacancy (neutral, and +2) or a proton at each O, or a hydride beside each metal atom, relaxed, undid that and relaxed again, and kept any form that was over 0.04 eV lower with no O–O or metal–metal bond. A wider search can still find lower ones. A sputtered or ALD film isn't made so, and its structure may differ.", "known_errors": "An initial-state shift can have the wrong sign beside a defect: in our first 450 or so defects, r²SCAN's hole added 0.4 to 1.0 eV at a hydroxyl, and took 0.3 to 1.0 eV from a metal with trapped electrons, 0.2 ± 0.1 from a hydride's metal and 0.1 ± 0.2 from an O beside a vacancy. Beside a charged defect that was alone, with no free carriers, the shifts would be roughly 0.2 eV higher for each positive charge and lower for each negative one, which can be 100% of them, and that isn't added. The few drawn atoms leave the zero of the shifts with a hole unsure by about 0.04 eV, or 8% of a shift of 0.5 eV. In five defects' cells, a cutoff of 600 eV or four k-points moved r²SCAN's shifts by at most 0.01 eV, or 2% of their mean size. Between gases, such shifts were within about 5% of those of PySCF with all electrons, though each metal had only two or three gases. No larger cell was tried, and no second code has repeated a film.", "lab_check": "Against hydroxyls' measured O 1s shifts in eight crystalline hydroxides and oxyhydroxides, r²SCAN's were 14% (0.16 eV) off on average, mostly too small, which passes our bar of 25%. LAK's and HSE06's were 12% off. In amorphous InGaZnO₄, ZnGa₂O₄ and ZnAl₂O₄, seven separations of O 1s from a metal's line, less the same in that metal's own oxide, were 92% (0.23 eV) off in r²SCAN, which misses that bar, though the sources themselves scatter by 0.1 to 0.3 eV. The shifts of metal–metal bonds in GaSe and InSe had the right sign and were 33% too small, but are too few for a test. No shift at a vacancy or a hydride was checked.", "series": "XPS shifts: oxygen vacancies in amorphous In–Ga–Zn oxide (In:Ga:Zn = 1:2:1)", "cell": {"name": "cell 6, site 110", "atoms_with_no_defect": "In18 Ga36 Zn18 O99", "side_Å": 13.02, "film's_density_g/cm³": 5.66}, "charge": "+2", "metals_about_the_vacant_site_in_the_perfect_film": "InGaZn", "atoms_within_4_Å_of_the_defect_or_described_below,_by_their_numbers_in_this_cell,_xyz_in_Å": "the vacant site: 0.00 0.00 0.00; O 146: -1.38 0.18 -0.75; Ga 41: -0.99 -1.64 -0.17; Zn 61: 0.48 1.29 -1.57; O 111: 0.44 -2.37 -1.14; O 81: 0.73 2.64 -0.23; O 116: -0.90 -2.17 1.55; O 93: 2.74 -1.12 0.56; In 5: 2.25 0.55 1.95; O 131: 2.36 0.63 -1.82; O 82: -1.34 1.62 2.25; In 11: -2.66 1.43 0.62; In 1: -1.57 -0.59 2.93; O 94: 0.68 -0.08 3.31; Ga 42: -2.73 -0.57 -1.94; Ga 30: 2.29 -2.40 -0.73; Zn 67: -0.18 3.09 1.41; O 153: -2.48 -2.20 -1.05; O 79: -0.35 1.21 -3.29; O 168: -3.20 -0.36 1.57; Zn 56: 3.87 0.26 -0.68; O 127: 1.41 2.53 2.68", "about_this_form": ["This form is a minimum in r²SCAN, but not in HSE06. Relaxing it in HSE06 in our DFT code led to another structure, with a move of 1.2 Å and a formation energy about 0.6 eV lower. All values here, HSE06's included, are at r²SCAN's structure.", "A wider search in r²SCAN has since found a lower form at this site and charge.", "The film doesn't go back once this defect is undone, so its changes include a lasting rearrangement."], "atoms": [{"line": "O 1s of atom 146", "is": "the most changed O within 4 Å", "neighbours_(and_how_many_O_each_metal_has)": "Ga at 1.95 Å (4 O), Ga at 1.95 Å (4 O), In at 2.25 Å (5 O), Zn at 2.32 Å (4 O)", "from_the_defect_Å": 1.58, "in_the_perfect_film": "Ga at 1.82 Å (4 O), Zn at 1.97 Å (4 O), In at 2.05 Å (5 O)", "moved_from_there_Å": 1.37, "initial-state_shift_in_r²SCAN_eV": 1.28, "of_which_the_change_from_the_perfect_film_eV": 1.25, "shift_with_the_hole_eV": {"r²SCAN": 1.02, "LAK": 1.04, "HSE06": 1.1}}, {"line": "In 3d of atom 5", "is": "the most changed metal within 4 Å", "neighbours": "O at 2.08, 2.16, 2.17, 2.23 and 2.27 Å; nearest metal Ga at 2.93 Å", "from_the_defect_Å": 3.03, "in_the_perfect_film": "O at 2.06, 2.07, 2.13, 2.22 and 2.39 Å; nearest metal Zn at 2.96 Å", "moved_from_there_Å": 1.53, "initial-state_shift_in_r²SCAN_eV": 1.19, "of_which_the_change_from_the_perfect_film_eV": 0.61, "shift_with_the_hole_eV": {"r²SCAN": 1.07, "LAK": 1.1, "HSE06": 1.14}}], "other_atoms_within_4_Å": {"columns": "the atom (and its neighbours), its distance from the defect in Å, its initial-state shift in r²SCAN, and the change in that from the perfect film, in eV", "rows": ["Ga 41 (4 O) 1.93 0.79 0.58", "Zn 61 (4 O) 2.09 0.24 0.17", "O 111 (Ga3) 2.66 1.23 0.15", "O 81 (InZn2, was In2Zn2) 2.75 -0.17 -0.53", "O 116 (InGa2) 2.82 0.73 0.42", "O 93 (InGa2Zn) 3.01 0.71 -0.09", "O 131 (GaZn2, was InGaZn) 3.05 -0.27 0.05", "O 82 (In2Zn2) 3.08 0.11 0.38", "In 11 (5 O) 3.08 0.46 0.60", "In 1 (6 O) 3.38 0.61 0.44", "O 94 (In2Ga2, was InGa2) 3.38 1.27 0.99", "Ga 42 (4 O) 3.40 0.53 0.58", "Ga 30 (4 O) 3.40 0.43 -0.18", "Zn 67 (5 O) 3.41 0.18 0.23", "O 153 (Ga3) 3.48 0.20 0.00", "O 79 (GaZn2) 3.53 -0.20 0.17", "O 168 (In2Zn) 3.58 -0.06 0.31", "Zn 56 (4 O) 3.94 0.30 -0.03", "O 127 (In2GaZn, was InGaZn) 3.95 0.45 0.81"]}, "initial-state_shifts_in_r²SCAN_of_the_cell's_98_O": {"mean_change_from_the_perfect_film_of_the_12_within_4_Å_eV": 0.33, "greatest_eV": {"here": 1.28, "at_the_same_sites_in_the_perfect_film": 1.08}, "number_over_+0.8_eV": {"here": 5, "at_the_same_sites_in_the_perfect_film": 3}}, "rough_addition_to_the_shifts_beside_the_defect_if_it_were_alone,_with_no_background_or_free_carriers,_as_a_point_charge_in_the_film's_calculated_static_permittivity_eV": 0.42, "mean_seconds_for_one_hole_on_16_vCPUs,_with_the_last_two_starting_from_r²SCAN's_orbitals": {"the start in PBEsol": 261, "r²SCAN": 474, "LAK": 525, "HSE06": 2626}, "run_times": ["r²SCAN ground state, with core levels and field gradients, in VASP, 2 runs (170 to 171 atoms): 1,031 to 1,251 s each on 16 vCPUs (AMD EPYC, Intel Xeon).", "single points with a core hole in r²SCAN, then LAK, then HSE06, in VASP, 2 runs (170 atoms): 3,732 to 4,044 s each on 16 vCPUs (AMD EPYC).", "LAK ground state, with core levels and field gradients, in VASP (170 atoms): 1,384 s on 16 vCPUs (AMD EPYC).", "HSE06 ground state, with core levels and field gradients, in VASP (170 atoms): 2,958 s on 16 vCPUs (AMD EPYC)."]}